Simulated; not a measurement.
{"formula": "NaS2", "space_group": "I-42d", "property": "point defect", "of": {"defect": "P on S's site", "site": ["S", "16e", 0.1171, 0.6468, 0.6483]}, "method": {"name": "DD-RSH-CAM supercell at one k-point, with the atoms held where r²SCAN left them after a search in PBEsol, and corrected for its size", "program": "VASP 6.6.1, with our DFT code for the band gap and the permittivities, and pydefect 0.10.1 for the correction", "known_error": "Four deep acceptors' levels were 0.4 to 1.2 eV deeper than measured."}, "notes": ["Charges from +1 to −1 were calculated, in a supercell of 48 atoms whose images lie 9.6 Å apart. There, at one mean-value k-point, away from Γ, VASP relaxed eleven defect structures with PBEsol, and then, with r²SCAN, the best at each charge that the defect held. A relaxation stops, often at its first step in the second functional, once it is predicted to gain under 4 meV more in the first or 8 meV in the second, and that gain is counted. One that runs out of steps may have up to 50 meV left. The size correction (after Kumagai and Oba) uses a static permittivity of 8.0 to 8.7 by axis. Of two sites it is on the one that is lowest at a charge of −1, by 1.43 eV in PBEsol. Its other charges were started only there, and on another site its levels may differ.", "VASP then ran DD-RSH-CAM on four of the defect's structures and on the perfect cell, with the atoms held. Those are the states that were stable in r²SCAN or might become so, and the hybrid hasn't tested any other charge. The valence-band top is the perfect cell's highest level, moved by r²SCAN's step from its k-point to the true top, and the gap of 4.1 eV is DD-RSH-CAM's by our DFT code. DD-RSH-CAM's share of exact exchange falls from 100% at short range to 24% at long range, which is the inverse of the crystal's electronic permittivity, and is half way between at 0.4 Å.", "Only the nearest neighbours are listed, so longer bonds may be left out.", "The remaining notes are on the crystal's structure and ground state.", "The gap in r²SCAN is typically 20 to 30% too narrow, by our tests."], "caution": "Some of these results are doubtful; see the notes after them.", "values": {"host_band_gap_eV": 4.1, "stable_charges": [1, 0, -1], "transition_levels": [{"charges": "+1/0", "above_valence_band_eV": 1.24, "below_conduction_band_eV": 2.85}, {"charges": "0/-1", "above_valence_band_eV": 1.97, "below_conduction_band_eV": 2.12}]}, "structure": {"cell": {"a": 9.622, "c": 11.714}, "sites": [["Na", "8c", 0, 0, 0.1747], ["Na", "8d", 0.2708, 0.25, 0.125], ["S", "16e", 0.0325, 0.2531, 0.2968], ["S", "16e", 0.1171, 0.6468, 0.6483]], "relaxed_in": "r²SCAN", "starting_structure": "a measured one from the Crystallography Open Database"}, "ground_state": {"method": "r²SCAN", "program": "our DFT code", "energy_above_hull_meV_per_atom": 0, "magnetic_order": "none"}, "notes_on_the_results": {"notes": ["As the Fermi level rises through the gap, the defect's charge goes from +1 to 0, then −1. (+1/0) lies 1.24 eV above the valence-band top and 2.85 eV below the conduction-band bottom. (0/−1) lies 1.97 eV above the valence-band top and 2.12 eV below the conduction-band bottom.", "Counting from the valence-band top, the study from r²SCAN's energies, in HSE06's gap of 3.1 eV, has (+1/0) unsettled at 0.36 eV; (0/−1) at 1.63 eV. That puts (0/−1) 1.46 eV below HSE06's conduction-band bottom. That study's energy at a charge of 0 isn't plain r²SCAN's, whose self-interaction tends to spread a carrier. The trapped hole's energy is taken from its orbital, as calculated in the same structure without that carrier.", "At a charge of −1, it has 3 S at 2.05 to 2.18 Å, where S had 2 S at 2.07 Å, and lies 0.8 Å off the site, and 2 S atoms have moved 1.0 to 1.1 Å off their sites. At a charge of 0, with one unpaired electron and 79% of the atoms' spin on two S, it has 3 S at 2.05 to 2.19 Å, where S had 2 S at 2.07 Å, and lies 0.8 Å off the site, and 2 S atoms have moved 0.9 to 1.2 Å off their sites. At a charge of +1, it has 3 S at 2.01 to 2.18 Å, where S had 2 S at 2.07 Å, and lies 0.4 Å off the site, and one S atom has moved 1.0 Å towards the defect's site.", "At a charge of −1, DD-RSH-CAM leaves a force of 1.4 eV/Å, net of any in the perfect cell, on an atom, so that state might gain up to some tenths of an eV by relaxing. With self-interaction taken out, the study in r²SCAN traps a hole 1.63 eV from the valence-band top, at a charge of 0. Methods can differ by half an eV or more on such a carrier, even on one structure.", "In the study in r²SCAN, the last hole at a charge of +1 is bound hardly more deeply, if at all, than one that traps itself in the perfect crystal, which gains 0.40 eV with its self-interaction avoided. So it may belong or pass to the host, and that charge may not be stable."]}, "run_times": {"this_property": ["Our DFT code, r²SCAN DFPT permittivity and Born charges with their ground state (24 atoms, 3×3×3 k-mesh, further k-points of its own for the field's response): 29 s on 4 vCPUs (Intel Xeon 6975P-C).", "Our DFT code, RPA@r²SCAN dielectric matrix at one q-point with its ground state (24 atoms, 1 k-point, 2,262 empty bands, 100 eV screening cutoff): 67 s on 16 vCPUs (Intel Xeon).", "Our DFT code, DD-RSH-CAM single point (24 atoms, 16 k-points): 48 s on 16 vCPUs (AMD EPYC).", "Our DFT code, DD-RSH-CAM's screened stand-in single point with band energies (24 atoms, 16 k-points, bands at 5 k-points): 3.6 min on 16 vCPUs (Intel Xeon).", "Our DFT code, r²SCAN single point (24 atoms, 16 k-points): 11 s on 4 vCPUs (Intel Xeon).", "Our DFT code, HSE06 single point with band energies (24 atoms, 16 k-points, bands at 5 k-points): 3.3 min on 16 vCPUs (Intel Xeon).", "Our DFT code, r²SCAN single point with band energies (24 atoms, 45 k-points, bands at 4 k-points): 13 s on 4 vCPUs (Intel Xeon).", "Our DFT code, r²SCAN DFPT Γ-point phonons, permittivity and Born charges with their ground state (24 atoms, 3×3×3 k-mesh, further k-points of its own for the field's response): 56 s on 16 vCPUs (Intel Xeon).", "pydefect, finite-size charge corrections, 27 runs: 2 to 3 s each on 4 vCPUs (Intel Xeon), summing to 58 s.", "Its runs, timed or not, include those on the perfect crystal, and the semilocal search for the defect's structures."]}}